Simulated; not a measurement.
{"film": "amorphous In₂O₃", "defect": "a proton", "series": "Protons in whole cells of amorphous In–Ga–Zn oxides, from film to film", "method": "Plane-wave PAW DFT in our DFT code, at the one k-point (¼, ¼, ¼) and at the film's own fixed lattice. r²SCAN found the structures, with the middle of a smooth cutoff at 330 eV in the searches and then at 540 eV. HSE06, DD-PBE0 and HISS are single points at those structures, at 510 eV. DD-PBE0 has 1/ε∞ = 0.243 of exact exchange, by the film's calculated ε∞, and HISS is a double range-separated hybrid. An even number of electrons was relaxed without spin, and then tested for a lower magnetic state in r²SCAN, but not in the hybrids. \"HSE06, relaxed\" has each structure converged again in HSE06. The search alone was at the k-point (½, ½, ½). A site is named by the metals about its O in the perfect film. The proton was relaxed from three starts on every O, and from more on the lower ones, with no anneal of the film. The hydride was relaxed in holes throughout the cell, and again about the lowest. A minimum or a hop wasn't kept if its atoms that move over 0.5 Å are 20 or more, and form a chain across the cell, and so join their own images. A glass can relax for good when it's disturbed. So at low or limiting minima the defect was undone and the film relaxed, and any gain of over 0.05 eV was added back there, and at each minimum that is nearer to that film than to the first. That test can miss a gain, so a low site may still owe some of its depth to one. It can also find a gain that a form hadn't taken, which puts that form too high. At −1, H was also searched throughout the cell as a hydroxyl beside two electrons that metals trap, mostly by drawing two metals together as the O between them made way. That search was at (¼, ¼, ¼), and passed over any form whose undoing left the glass itself lower. Each such form has its own correction for images. It had no hops, so how fast it arises is unknown. The table's energies are r²SCAN single points at 540 eV on the search's structures. An O's lowest minimum may also be one that the search for hops came upon, and the low sites were searched hardest. The cell's lowest were relaxed again at 540 eV. A linear fit of ours, of the hybrids' energies to interatomic distances, then picked any further minima of charge +1 that a hybrid might put under the lowest, and up to three of those were converged too. One was passed over if it lay in another relaxed film, or if its own or a neighbour's undoing showed a gain in r²SCAN, or by that fit one of over half its depth in a hybrid. No value is the fit's. A formation energy has the Fermi level at the same method's conduction edge, with the atoms at rest, counts O from ½O₂ and H from ½H₂, and has Kumagai and Oba's correction for a charge's images, as the mean over the cell's converged structures at that charge. The level is the Fermi level at which the lowest forms that were found at the two charges tie, wherever they lie in the cell. It's counted from that edge, so one in the gap is negative. Lengths, charges and harmonic wavenumbers are r²SCAN's. In, Ga and Zn count as bonded to O within 2.65, 2.35 and 2.5 Å, and to H within 2.45, 2.2 and 2.25. A bond to O is broken or made if it passes that by 0.15 Å on both sides.", "film's_making": "The film is modelled by 7 cubic, periodic and stoichiometric cells of 180 atoms, with no surface and no hydrogen of their own. A learned potential cooled each from a melt, at 30 K/ps from 1,900 to 700 K, at no pressure. Most compositions were cooled more slowly, but those like this one then tend to crystallise. 5 more of this film's cells were dropped for beginning to crystallise. r²SCAN relaxed the cells to zero pressure, though a cube keeps a shear stress of about 1 GPa, and aged them: it put a vacancy (neutral, and +2) or a proton at each O, or a hydride beside each metal atom, relaxed, undid that and relaxed again, and kept any form that was over 0.04 eV lower with no O–O or metal–metal bond. A wider search can still find lower ones. A sputtered or ALD film isn't made so, and its structure may differ.", "known_errors": "In six cells of different compositions, r²SCAN's search for the proton went on with more starts at every O and about 70% more hops, which lowered the lowest site in one, by 0.06 eV. An anneal by a learned potential, of 32 ps at up to 900 K, then led to a deeper site in two, by 0.12 and 0.18 eV (9 and 15% of the long-range barrier), or in all six, by up to 0.5, if changes that span the cell count. None of those cells was of lowered density. Some of a site's depth in a hybrid may be a gain of the film's that r²SCAN lacks. The remaining tests were of defects at single sites in such films. Forms in five compositions were relaxed again in cells eight times as large, in r²SCAN at the lower cutoff and with no new search. Some bare vacancies then gave their electrons to the band, and fell by 0.4 to 1.5 eV (30% of r²SCAN's gap or more), so the small cell can hold forms that a film wouldn't. They were all three neutral ones whose filled level lay within 0.3 eV of the conduction edge, three of 13 from there to 0.7, and seven of nine at +1 within 0.6, but none of 13 deeper forms. With electrons kept at the defect, 39 levels moved by 0.05 eV (root mean square; 4% of that gap), and 81 formation energies by 0.06, but 20 others, in which more than five atoms move over 0.5 Å, by 0.18 (15%). At the same structures, 16 r²SCAN levels differed in VASP by 0.04 eV, and 40 formation energies by 0.07 (root mean squares; 3 and 5% of the gap). From each method's conduction edge, 29 levels lay on average 0.57 eV higher in r²SCAN than in the RPA with G₀W₀'s edge, and 0.40 higher in HSE06 (19 and 14% of G₀W₀'s gap). DD-PBE0's and HISS's differed from the RPA's by 2 and 5% of it (root mean squares), though their gaps are 17% wider. Those tests were made before the hydroxyl was searched at −1. With about twice the starts its energy stayed within 0.05 eV at 17 of 24 sites, fell at six, by up to 0.3 eV (about 25% of r²SCAN's gap), and rose at one, by 0.4. A site then also starts from the whole cell's other minima, which lowered about one in eight, by a median of 0.3 eV and up to 1.2. Others may be missed by as much. In cells eight times as large, 20 forms with two electrons trapped beside one H were relaxed again too. Five of the nine whose filled level lay over r²SCAN's conduction edge or within 0.3 eV of it gave them to the band, but none of 11 deeper ones. With their electrons kept, their levels moved by 0.05 eV (root mean square; 3% of r²SCAN's gap). With the hydroxyl, 13 r²SCAN levels differed in VASP by 0.02 eV (2% of the gap), and 11 lay on average 0.57 eV over the RPA's, HSE06's 0.36 over, DD-PBE0's 0.04 under and HISS's 0.06 over (19, 12, 1 and 2% of G₀W₀'s gap). The correction for images puts its whole charge at the H, which by a model of two point charges lowers its level by about 0.02 eV.", "lab_check": "We found no measured thermodynamic level or formation energy of this defect in an amorphous film, so those and their trends with composition are unchecked. r²SCAN and HSE06 make H a shallow donor in crystalline ZnO, In₂O₃ and β-Ga₂O₃, as H or muonium is observed to be, while DD-PBE0 and HISS put its (+1/−1) level 0.3 eV under β-Ga₂O₃'s conduction edge. In dense amorphous InGaZnO₄ each method makes the lowest H⁺ stabler than the lowest H⁻ up to the conduction edge, in all eight cells, and in HSE06 no neutral atom was stable at any of 58 sites, as measured carriers and muons imply. A hydroxyl beside two trapped electrons, which was searched after that check, is stabler than the cell's lowest H⁺ at the edge in one of them in DD-PBE0 and HISS, and in none in r²SCAN or HSE06. With no bar set, H⁻'s filled level there (at the 50 or so sites where it stood out from the valence band) was on average 27% shallower in HSE06 than a measured state that grows with H but may be OH's, and 3 to 6% deeper in HISS and DD-PBE0. Five of hydrogen's harmonic wavenumbers in crystalline ZnO and In₂O₃ were 5.3% from measured ones in r²SCAN (root mean square, with the stretches' anharmonicity taken out), which just misses our bar of 5%. HSE06's gap of amorphous InGaZnO₄ is 21% under measured ones, and DD-PBE0's and HISS's are 8 to 9% over.", "cell": {"name": "cell 1", "atoms": "In72 O108", "side_Å": 13.46, "film's_density_g/cm³": 6.77, "defects_per_cm³": "4e+20"}, "table_in_r²SCAN": {"columns": "the O and its metals; and at its lowest minimum, H's distances to that O and to the next in Å, the furthest move of an atom of the film in Å, and the energy. Energies are in eV, over the table's lowest.", "rows": ["72 In3 1.001 1.59 0.7 0.71", "73 In4 0.986 1.90 1.3 0.93", "74 In3 0.977 2.31 0.7 0.86", "75 In4 0.985 1.97 0.6 1.25", "76 In4 0.982 1.95 0.6 0.69", "77 In4 0.978 2.11 0.6 1.19", "78 In4 0.983 1.78 0.7 0.69", "79 In4 1.019 1.60 0.4 1.27", "80 In4 0.987 1.87 0.7 1.52", "81 In3 0.974 2.26 0.9 0.62", "82 In3 0.969 2.29 0.9 0.55", "83 In3 0.980 2.19 1.6 0.37", "84 In4 0.982 2.05 0.5 1.40", "85 In4 0.997 1.80 1.0 0.19", "86 In4 1.002 1.69 0.8 0.40", "87 In4 1.022 1.51 0.7 0.86", "88 In4 0.975 2.53 1.2 1.02", "89 In4 0.996 1.72 0.7 1.19", "90 In3 0.977 1.81 0.9 1.02", "91 In3 1.000 1.82 0.6 0.78", "92 In3 0.988 1.89 0.7 0.54", "93 In4 1.018 1.61 0.8 0.92", "94 In3 0.981 2.00 1.0 0.12", "95 In3 0.990 1.90 0.7 0.52", "96 In4 0.981 2.01 0.7 1.27", "97 In3 0.983 2.03 1.1 0.64", "98 In3 0.992 1.79 0.5 0.55", "99 In4 1.016 1.55 0.4 1.42", "100 In3 1.009 1.80 1.1 0.61", "101 In4 1.032 1.50 1.0 0.66", "102 In4 0.976 2.08 0.9 1.02", "103 In4 1.049 1.59 0.9 1.66", "104 In3 0.977 2.19 0.9 0.60", "105 In4 0.980 2.16 0.7 1.41", "106 In4 0.981 1.83 0.7 0.76", "107 In4 0.991 1.74 0.6 1.11", "108 In4 0.983 1.72 1.0 0.41", "109 In4 0.969 2.06 0.6 1.35", "110 In4 0.988 1.72 0.5 0.76", "111 In4 0.968 2.23 0.6 1.20", "112 In4 0.968 2.39 1.0 1.39", "113 In4 0.997 1.67 0.4 0.95", "114 In3 0.984 2.05 0.3 0.60", "115 In3 1.004 1.72 0.6 0.93", "116 In3 0.994 1.86 0.2 0.32", "117 In4 1.054 1.56 1.1 0.94", "118 In3 0.980 2.08 1.2 0.47", "119 In3 0.969 2.81 0.7 0.93", "120 In3 0.969 2.41 0.8 0.57", "121 In4 1.033 1.51 0.6 1.23", "122 In4 1.045 1.50 0.7 1.40", "123 In4 0.978 2.06 1.0 1.17", "124 In4 1.016 1.68 1.3 0.70", "125 In4 0.998 1.71 1.2 1.16", "126 In3 0.987 1.81 1.0 0.00", "127 In4 1.002 1.63 0.7 1.01", "128 In4 0.979 1.97 0.8 0.39", "129 In3 0.980 1.92 0.8 0.88", "130 In3 0.983 1.69 0.8 0.56", "131 In4 0.987 1.85 1.2 0.42", "132 In4 0.997 1.75 0.4 1.45", "133 In4 0.997 1.72 0.6 0.82", "134 In4 0.975 1.93 0.9 0.56", "135 In4 0.972 2.50 0.4 0.88", "136 In3 1.017 1.66 0.8 0.75", "137 In4 0.978 1.99 0.3 1.31", "138 In4 0.979 2.05 0.8 0.42", "139 In4 0.980 1.91 1.1 1.63", "140 In4 0.973 2.31 0.9 0.84", "141 In3 1.002 1.72 0.7 0.45", "142 In4 1.003 1.65 0.7 0.91", "143 In4 0.977 2.22 0.9 1.35", "144 In3 0.983 2.07 0.6 0.55", "145 In4 1.004 1.69 0.6 1.07", "146 In4 0.990 1.82 0.9 1.07", "147 In4 1.031 1.52 0.9 0.84", "148 In4 1.015 1.57 0.9 1.07", "149 In3 0.970 2.25 0.2 0.60", "150 In4 0.980 1.85 0.3 1.59", "151 In4 0.981 2.01 0.4 1.19", "152 In4 0.989 1.86 0.4 1.33", "153 In4 0.985 1.77 0.9 0.96", "154 In3 0.978 2.01 0.7 0.54", "155 In3 1.062 1.42 0.9 0.21", "156 In4 0.976 2.12 1.5 0.12", "157 In4 1.002 1.78 0.9 1.38", "158 In3 1.001 1.64 0.5 0.38", "159 In3 0.983 2.05 1.0 0.79", "160 In4 0.999 1.67 0.7 1.08", "161 In4 1.024 1.56 0.5 1.45", "162 In4 1.022 1.53 0.5 1.40", "163 In4 0.986 1.92 1.0 1.14", "164 In3 0.981 2.00 0.9 0.40", "165 In3 0.971 2.05 0.9 0.73", "166 In4 1.003 1.72 0.7 0.95", "167 In4 1.001 1.69 0.8 1.16", "168 In3 0.971 2.27 0.6 0.99", "169 In4 1.012 1.59 0.9 1.75", "170 In3 0.995 1.73 0.3 1.03", "171 In4 0.999 1.60 1.3 0.36", "172 In4 0.974 1.95 0.5 1.01", "173 In4 1.017 1.52 0.7 0.31", "174 In3 0.984 1.93 0.5 0.83", "175 In4 0.977 2.15 0.9 0.77", "176 In4 1.021 1.50 1.1 1.28", "177 In4 1.002 1.58 0.7 0.53", "178 In4 1.004 1.59 0.6 1.22", "179 In4 1.044 1.42 1.3 0.66"], "mean_eV": 0.88, "standard_deviation_eV": 0.38, "mean_by_metals_eV": {"In3": "0.61 at 36 sites", "In4": "1.02 at 72 sites"}}, "cell's_gap_eV": {"r²SCAN": 1.18, "HSE06": 2.13, "DD-PBE0": 2.75, "HISS": 3.08, "HSE06, relaxed": 2.22}, "lowest_at_charge_+1": [{"site": "O 126 (In3)", "its_metals_in_the_perfect_film_(and_how_many_O_each_has)": "In at 2.09 Å (5 O), In at 2.15 Å (5 O), In at 2.25 Å (6 O)", "hydrogen_is": "a hydroxyl", "hydrogen": [{"nearest_O_Å": 0.987, "next_O_Å": 1.82, "between_those_O_Å": 2.63, "nearest_O's_metals": "In at 2.24 Å (5 O), In at 2.35 Å (6 O), In at 2.39 Å (6 O)", "Bader_charge_e": 0.6}], "H's_wavenumbers_cm⁻¹": [3331, 1042, 934], "film's_change": {"furthest_move": "In by 1.04 Å", "move_over_0.5_Å": "3 In and 9 O", "bonds_broken": "5 In–O", "bonds_made": "9 In–O"}, "atoms_within_3.5_Å_xyz": "H 0.00 0.00 0.00; O -0.37 0.16 0.90; O -0.64 -0.44 -1.64; O 2.21 0.77 -0.09; In -2.23 -0.80 -0.16; In 1.10 1.99 1.33; In 0.78 -0.98 2.46; O 1.18 -2.32 0.90; In 2.62 -1.26 -0.42; O -2.64 1.28 -0.86; O 0.18 3.28 -0.02; In -1.52 1.29 -2.67; O -1.74 -2.82 0.46; In -1.79 2.80 0.44", "formation_energy_eV": {"r²SCAN": -1.82, "HSE06": -1.6, "DD-PBE0": -1.34, "HISS": -1.12, "HSE06, relaxed": -1.53}}, {"site": "O 126 (In3)", "its_metals_in_the_perfect_film_(and_how_many_O_each_has)": "In at 2.09 Å (5 O), In at 2.15 Å (5 O), In at 2.25 Å (6 O)", "hydrogen_is": "a hydroxyl", "hydrogen": [{"nearest_O_Å": 0.989, "next_O_Å": 1.8, "between_those_O_Å": 2.61, "nearest_O's_metals": "In at 2.25 Å (5 O), In at 2.32 Å (6 O), In at 2.35 Å (6 O)", "Bader_charge_e": 0.61}], "H's_wavenumbers_cm⁻¹": [3285, 1067, 932], "film's_change": {"furthest_move": "In by 1.00 Å", "move_over_0.5_Å": "2 In and 8 O", "bonds_broken": "5 In–O", "bonds_made": "9 In–O"}, "atoms_within_3.5_Å_xyz": "H 0.00 0.00 0.00; O -0.35 0.15 0.91; O -0.66 -0.33 -1.64; O 2.18 0.80 -0.11; In -2.23 -0.74 -0.12; In 1.08 1.97 1.31; O 1.22 -2.33 0.89; In 0.78 -1.04 2.46; In 2.65 -1.22 -0.40; O -2.67 1.33 -0.85; O 0.15 3.31 0.02; O -1.75 -2.77 0.50; In -1.55 1.38 -2.67; In -1.82 2.86 0.44; In 0.39 -1.22 -3.19", "formation_energy_eV": {"r²SCAN": -1.76, "HSE06": -1.6, "DD-PBE0": -1.33, "HISS": -1.18, "HSE06, relaxed": -1.53}}, {"site": "O 156 (In4)", "its_metals_in_the_perfect_film_(and_how_many_O_each_has)": "In at 2.18 Å (6 O), In at 2.22 Å (5 O), In at 2.24 Å (6 O), In at 2.26 Å (6 O)", "hydrogen_is": "a hydroxyl", "hydrogen": [{"nearest_O_Å": 0.976, "next_O_Å": 2.12, "between_those_O_Å": 3.1, "nearest_O's_metals": "In at 2.21 Å (6 O), In at 2.25 Å (6 O), In at 2.42 Å (6 O)", "Bader_charge_e": 0.6}], "H's_wavenumbers_cm⁻¹": [3557, 919, 840], "film's_change": {"furthest_move": "In by 1.54 Å", "move_over_0.5_Å": "2 In and 4 O", "bonds_broken": "7 In–O", "bonds_made": "8 In–O"}, "atoms_within_3.5_Å_xyz": "H 0.00 0.00 0.00; O -0.52 -0.18 -0.81; O 1.20 0.46 1.69; O 1.92 0.83 -1.28; In 0.30 -2.05 -1.75; In -2.60 -0.86 -0.48; O 0.89 -2.64 0.30; In 0.30 1.33 -2.51; In 2.31 1.74 0.48; O -1.00 2.58 1.52; O -3.05 0.23 1.22; In 0.00 1.56 3.02; O -0.22 3.21 -1.34", "formation_energy_eV": {"r²SCAN": -1.7, "HSE06": -1.56, "DD-PBE0": -1.29, "HISS": -1.19, "HSE06, relaxed": -1.52}}], "lowest_H⁻_at_charge_−1,_from_183_starts": [{"hydrogen_is": "H on metal", "hydrogen": [{"nearest_O_Å": 2.666, "its_metals": "In at 1.83 Å (4 O), In at 2.23 Å (5 O)", "Bader_charge_e": -0.45}], "H's_wavenumbers_cm⁻¹": [1420, 830, 589], "film's_change": {"furthest_move": "O by 0.78 Å", "move_over_0.5_Å": "1 O and 2 In", "bonds_broken": "3 In–O", "bonds_made": "2 In–O"}, "atoms_within_3.5_Å_xyz": "H 0.00 0.00 0.00; In -1.22 -1.05 0.88; In 1.71 0.22 1.41; O 1.82 -0.49 -1.89; O 0.02 -0.69 2.61; O 0.56 2.00 1.73; O 2.03 -1.71 0.66; O -2.56 -0.66 -0.85; In 1.04 -2.34 -1.09; O -0.60 -3.01 0.31; In -0.47 3.31 0.39", "formation_energy_eV": {"r²SCAN": 1.48, "HSE06": 1.36, "DD-PBE0": 1.08, "HISS": 0.94, "HSE06, relaxed": 1.32}}, {"hydrogen_is": "H on metal", "hydrogen": [{"nearest_O_Å": 2.645, "its_metals": "In at 1.84 Å (4 O), In at 2.21 Å (5 O)", "Bader_charge_e": -0.45}], "H's_wavenumbers_cm⁻¹": [1411, 842, 602], "film's_change": {"furthest_move": "O by 0.80 Å", "move_over_0.5_Å": "1 O and 1 In", "bonds_broken": "2 In–O", "bonds_made": "1 In–O"}, "atoms_within_3.5_Å_xyz": "H 0.00 0.00 0.00; In -1.23 -1.05 0.87; In 1.69 0.21 1.41; O 1.80 -0.49 -1.88; O 0.51 1.98 1.74; O 0.00 -0.70 2.61; O 2.03 -1.72 0.66; O -2.57 -0.65 -0.85; In 1.03 -2.35 -1.09; O -0.62 -2.99 0.30; In -0.49 3.32 0.39", "formation_energy_eV": {"r²SCAN": 1.53, "HSE06": 1.41, "DD-PBE0": 1.13, "HISS": 0.97, "HSE06, relaxed": 1.36}}], "level_(+1/−1)_with_H⁻_alone_at_−1,_from_the_conduction_edge_eV": {"r²SCAN": 1.65, "HSE06": 1.48, "DD-PBE0": 1.21, "HISS": 1.07, "HSE06, relaxed": 1.43}, "methods_agree_on_its_sign": true, "lowest_hydroxyls_beside_two_trapped_electrons_at_charge_−1,_from_374_starts": [{"hydrogen_is": "a hydroxyl", "hydrogen": [{"nearest_O_Å": 0.992, "next_O_Å": 1.81, "between_those_O_Å": 2.76, "nearest_O's_metals": "In at 2.19 Å (5 O), In at 2.34 Å (6 O), In at 2.37 Å (6 O)", "Bader_charge_e": 0.62}], "trapped_electrons": {"of_the_highest_filled_level": "In with 4 O has 19% (and gains 0.52 e), In with 4 O has 15% (and gains 0.48 e)", "closest_of_those_metals": "In–In at 2.93 Å, against 3.37 in the perfect film"}, "H's_wavenumbers_cm⁻¹": [3216, 1110, 844], "film's_change": {"furthest_move": "O by 2.01 Å", "move_over_0.5_Å": "2 O and 3 In", "bonds_broken": "5 In–O", "bonds_made": "6 In–O"}, "atoms_within_3.5_Å_xyz": "H 0.00 0.00 0.00; O -0.71 -0.05 0.69; O 1.49 -0.45 -0.94; In 0.43 -0.04 2.56; In -1.96 -1.88 -0.13; In -2.76 1.03 0.40; O -2.57 0.08 -1.55; O 1.45 -1.79 1.98; O 0.45 2.12 -2.34; In 2.61 -1.85 0.20; O -0.82 -2.61 -1.69; In 0.91 -1.78 -2.55; In 2.22 1.09 -2.17; O -1.75 2.91 0.43", "formation_energy_eV": {"r²SCAN": 0.54, "HSE06": 0.5, "DD-PBE0": 0.22, "HISS": 0.42, "HSE06, relaxed": 0.44}, "notes": ["Here, in r²SCAN, the highest filled level lies over the conduction edge or within 0.3 eV of it, so in a larger cell the band may take its electrons.", "It came from the search at a single site, whose runs are in that one's record.", "The film doesn't go back once this form is undone, but in r²SCAN stays 0.98 eV over where it began, which could hide a gain of its own."]}, {"hydrogen_is": "a hydroxyl", "hydrogen": [{"nearest_O_Å": 0.968, "next_O_Å": 1.95, "between_those_O_Å": 2.65, "nearest_O's_metals": "In at 2.26 Å (7 O), In at 2.27 Å (6 O), In at 2.30 Å (5 O)", "Bader_charge_e": 0.59}], "trapped_electrons": {"of_the_highest_filled_level": "In with 3 O has 24% (and gains 0.71 e), In with 5 O has 12% (and gains 0.35 e)", "closest_of_those_metals": "In–In at 3.01 Å, against 3.37 in the perfect film"}, "H's_wavenumbers_cm⁻¹": [3668, 779, 626], "film's_change": {"furthest_move": "O by 2.39 Å", "move_over_0.5_Å": "1 O", "bonds_broken": "5 In–O", "bonds_made": "3 In–O"}, "atoms_within_3.5_Å_xyz": "H 0.00 0.00 0.00; O 0.69 -0.44 0.52; O -1.86 -0.54 -0.19; In -0.71 -1.50 1.95; O -0.58 0.54 -2.45; In -2.25 1.35 -1.18; In 1.61 -2.39 -0.28; In 1.46 -0.24 -2.58; O 0.36 -2.19 -2.00; In 2.29 0.23 1.98; In -1.66 -1.29 -2.25; O 1.19 2.03 2.26; O -1.63 2.93 -0.07; O 0.18 -3.20 1.07; O -2.04 -0.12 2.77; O 0.77 -0.68 3.28; In 0.09 3.34 0.97", "formation_energy_eV": {"r²SCAN": 1.08, "HSE06": 0.92, "DD-PBE0": 0.64, "HISS": 0.67, "HSE06, relaxed": 0.86}, "notes": ["Here, in r²SCAN, the highest filled level lies over the conduction edge or within 0.3 eV of it, so in a larger cell the band may take its electrons.", "The film doesn't go back once this form is undone, but in r²SCAN stays 1.89 eV over where it began, which could hide a gain of its own."]}, {"hydrogen_is": "a hydroxyl", "hydrogen": [{"nearest_O_Å": 1.002, "next_O_Å": 1.7, "between_those_O_Å": 2.7, "nearest_O's_metals": "In at 2.19 Å (6 O), In at 2.34 Å (6 O), In at 2.35 Å (6 O)", "Bader_charge_e": 0.61}], "trapped_electrons": {"of_the_highest_filled_level": "In with 4 O has 23% (and gains 0.69 e), In with 4 O has 14% (and gains 0.39 e)", "closest_of_those_metals": "In–In at 2.95 Å, against 3.25 in the perfect film"}, "H's_wavenumbers_cm⁻¹": [2979, 1138, 1054], "film's_change": {"furthest_move": "O by 2.09 Å", "move_over_0.5_Å": "6 O and 2 In", "bonds_broken": "9 In–O", "bonds_made": "7 In–O"}, "atoms_within_3.5_Å_xyz": "H 0.00 0.00 0.00; O 0.74 0.66 -0.13; O -1.12 -1.26 0.22; In 2.05 -0.18 1.63; In -0.13 2.68 -0.07; In -0.58 -2.12 -1.58; In -2.69 0.03 0.73; In 2.06 0.04 -1.96; O -2.10 2.00 0.08; O 2.60 -1.29 0.00; O -1.64 0.66 2.47; O 0.60 -1.55 2.64; O -1.55 -0.67 -2.73; O 1.43 -1.94 -2.29; In -0.70 -2.93 1.66", "formation_energy_eV": {"r²SCAN": 1.09, "HSE06": 0.87, "DD-PBE0": 0.59, "HISS": 0.54, "HSE06, relaxed": 0.8}, "notes": ["Here, in r²SCAN, the highest filled level lies over the conduction edge or within 0.3 eV of it, so in a larger cell the band may take its electrons.", "The film doesn't go back once this form is undone, but in r²SCAN stays 1.63 eV over where it began, which could hide a gain of its own."]}, {"hydrogen_is": "a hydroxyl", "hydrogen": [{"nearest_O_Å": 0.973, "next_O_Å": 1.84, "between_those_O_Å": 2.66, "nearest_O's_metals": "In at 2.21 Å (6 O), In at 2.24 Å (4 O), In at 2.38 Å (6 O)", "Bader_charge_e": 0.58}], "trapped_electrons": {"of_the_highest_filled_level": "In with 4 O has 21% (and gains 0.70 e), In with 4 O has 15% (and gains 0.42 e)", "closest_of_those_metals": "In–In at 2.83 Å, against 3.71 in the perfect film"}, "H's_wavenumbers_cm⁻¹": [3542, 960, 750], "film's_change": {"furthest_move": "O by 2.96 Å", "move_over_0.5_Å": "3 O and 1 In", "bonds_broken": "3 In–O", "bonds_made": "3 In–O"}, "atoms_within_3.5_Å_xyz": "H 0.00 0.00 0.00; O 0.68 0.62 0.32; O -0.81 -1.59 0.46; In 1.13 -0.61 2.12; In -2.17 -0.27 1.42; O -2.02 1.65 0.60; In 1.55 1.77 -1.38; O -0.47 0.67 2.74; In -0.22 2.47 1.51; In 0.72 -2.80 -0.42; O -0.12 -1.81 -2.30; O 2.23 -1.84 0.75; In -0.20 0.29 -3.05; In -2.05 -1.98 -1.30; O -2.22 0.14 -2.23; O 1.05 3.24 0.00; O 3.30 0.90 -0.35", "formation_energy_eV": {"r²SCAN": 1.13, "HSE06": 0.94, "DD-PBE0": 0.66, "HISS": 0.67, "HSE06, relaxed": 0.9}, "notes": ["Here, in r²SCAN, the highest filled level lies over the conduction edge or within 0.3 eV of it, so in a larger cell the band may take its electrons.", "The film doesn't go back once this form is undone, but in r²SCAN stays 2.22 eV over where it began, which could hide a gain of its own."]}], "that_level_with_the_lower_of_H⁻_and_a_hydroxyl_beside_two_trapped_electrons_eV": {"r²SCAN": 1.18, "HSE06": 1.05, "DD-PBE0": 0.78, "HISS": 0.81, "HSE06, relaxed": 0.99}, "methods_agree_on_that_one's_sign": true, "note_on_it": "In r²SCAN it rests on a shallow trap, whose electrons the band may take in a larger cell.", "notes": ["The defect was undone at 62 minima of charge +1, and the film gained under 0.05 eV at each.", "The search for hydroxyls at −1 passed over 1 of its lowest traps."], "run_times": ["rough r²SCAN relaxations of a search, in our DFT code, 84 runs (180 to 181 atoms): 10 to 55 s each on one H200.", "r²SCAN single points at the search's sites, with the search for lower states, in our DFT code, 5 runs (181 atoms): 45 to 99 s each on one H200.", "r²SCAN single points at the search's sites, with the search for lower states, in our DFT code (181 atoms): 10 s on one H100.", "rough r²SCAN relaxations of a search, in our DFT code (181 atoms): 38 s on one H100.", "r²SCAN relaxation and single point, in our DFT code, 10 runs (180 to 181 atoms): 12 to 23 s each on one H200.", "single points in HSE06, DD-PBE0, HISS, with the search for lower states, in our DFT code, 21 runs (180 to 181 atoms): 38 to 52 s each on one H200.", "HSE06 relaxation and single point, in our DFT code, 9 runs (180 to 181 atoms): 20 to 30 s each on one H200.", "single points in r²SCAN, HSE06, DD-PBE0, HISS, with the search for lower states, in our DFT code (180 atoms): 135 s on one H200.", "single points in HSE06, with the search for lower states, in our DFT code (180 atoms): 39 s on one H200.", "the whole cell's rough r²SCAN force constants, by finite differences, in our DFT code, 17 runs (181 atoms): 138 to 170 s each on one H200.", "the whole cell's rough r²SCAN force constants, by finite differences, in our DFT code, 9 runs (181 atoms): 153 to 179 s each on one H100.", "HSE06 relaxation and single point, in our DFT code, 4 runs (181 atoms): 25 to 35 s each on one H100.", "r²SCAN saddle search and single point, in our DFT code, 9 runs (181 atoms): 13 to 24 s each on one H200.", "HSE06 saddle search and single point, in our DFT code, 11 runs (181 atoms): 29 to 45 s each on one H200.", "r²SCAN saddle search and single point, in our DFT code, 2 runs (181 atoms): 15 to 16 s each on one H100.", "the molecule H₂ in each method, in our DFT code (2 atoms): 69 s on one H200.", "r²SCAN saddle search and single point, in our DFT code, 8 runs (181 atoms): 235 to 518 s each on 8 vCPUs (AMD EPYC, Intel Xeon).", "single points in HSE06, DD-PBE0, HISS, with the search for lower states, in our DFT code, 11 runs (181 atoms): 41 to 72 s each on one H100.", "HSE06 saddle search and single point, in our DFT code, 8 runs (181 atoms): 32 to 36 s each on one H100.", "r²SCAN force constants by finite differences, in our DFT code, 8 runs (181 atoms): 11 to 19 s each on one H200.", "r²SCAN force constants by finite differences, in our DFT code (181 atoms): 18 s on one H100.", "rough r²SCAN relaxations of a search, in our DFT code, 99 runs (180 to 181 atoms): 229 to 3,723 s each on 4 vCPUs (AMD EPYC, Intel Xeon).", "r²SCAN relaxation and single point, in our DFT code, 6 runs (180 to 181 atoms): 265 to 723 s each on 8 vCPUs (AMD EPYC, Intel Xeon).", "r²SCAN force constants by finite differences, in our DFT code, 3 runs (181 atoms): 585 to 1,570 s each on 8 vCPUs (Intel Xeon)."]}